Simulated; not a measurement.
{"formula": "CsAuSiS3", "space_group": "C2/m", "property": "relaxed structure and formation energy", "method": {"name": "r²SCAN+rVV10", "program": "dft", "known_error": "On compounds with a large volume per atom in our tests, it missed measured formation enthalpies by 0.06 eV per atom and volumes by 1.7% on average. Its competing phases and elements may have used any of our builds. Put on one zero, their energies agreed within 0.13 meV per atom in nine of ten, but about one magnetic run in fifty ended in another state."}, "notes": ["The values with spin–orbit coupling rest on a further run, with no atom moved. All the others leave it out.", "The hull is built from a list of measured and predicted phases of these elements, in the same method. Most of those were relaxed by a learned potential and then loosely by DFT, which in a few left the potential's cell as it was.", "In our tests the cohesive energies of 22 transition metals missed by 0.4 eV per atom on average, and a compound carries its elements' errors in proportion.", "A label such as S1 counts that element's sites, in the structure's order.", "The formation energy is relative to bcc Cs, fcc Au, diamond Si and orthorhombic S₈.", "Our list of phases has no other structure of this formula, so none was compared.", "The gap in r²SCAN+rVV10 is typically 20 to 30% too narrow, by our tests."], "structure": {"cell": {"a": 12.875, "b": 7.178, "c": 7.936, "beta": 113.75}, "sites": [["Cs", "4i", 0.1606, 0, 0.7528], ["Au", "4g", 0, 0.258, 0], ["Si", "4i", 0.4382, 0, 0.6144], ["S", "4i", 0.3807, 0, 0.3162], ["S", "8j", 0.1145, 0.248, 0.3096]], "relaxed_in": "r²SCAN+rVV10", "before_relaxation": {"source": "a calculated one from the Alexandria database", "space_group": "C2/m", "cell": {"a": 13.437, "b": 7.458, "c": 8.217, "beta": 109.49}, "sites": [["Cs", "4i", 0.1568, 0, 0.7158], ["Au", "4g", 0, 0.2689, 0], ["Si", "4i", 0.4472, 0, 0.6254], ["S", "4i", 0.3853, 0, 0.3433], ["S", "8j", 0.1018, 0.2571, 0.2909]]}}, "values": {"formation_energy_eV_per_atom": -0.926, "energy_above_hull_meV_per_atom": 0, "cohesive_energy_eV_per_atom": 4.03, "band_gap_eV": 2.22, "gap_is_direct": false, "least_direct_gap_eV": 2.55, "density_g_per_cm3": 4.49, "volume_Å3_per_atom": 27.97, "magnetic_order": "none", "formation_energy_with_spin_orbit_eV_per_atom": -0.919, "band_gap_with_spin_orbit_eV": 2.15, "least_direct_gap_with_spin_orbit_eV": 2.47, "dimensions_of_bonding": 3, "is_polar": false, "nearest_neighbours_Å": {"Si–S": 2.1, "Au–S": 2.3, "Cs–S": 3.61}, "neighbours": {"Cs": "9 S at 3.61 to 4.22 Å, 2 Au at 3.85 Å and 1 Si at 4.14 Å [2 more S at 5.02 Å]", "Au": "2 S at 2.30 Å (176° apart)", "Si": "4 S (2 at 2.10, 1 at 2.17 and 1 at 2.18 Å) [SiS₄ tetrahedron, angles 98 to 119°]", "S1": "2 Si at 2.17 and 2.18 Å (82° apart) and 3 Cs (2 at 3.64 and 1 at 4.22 Å)", "S2": "1 Si at 2.10 Å, 1 Au at 2.30 Å (Si–S–Au 98°) and 3 Cs (1 at 3.61, 1 at 3.77 and 1 at 3.81 Å)"}, "shortest_distances_of_other_pairs_Å": {"Si–Si": 2.86, "Au–Si": 3.32, "Au–Au": 3.47}, "lowest_mixture_of_other_formulas": [{"formula": "Cs2Si2S5", "space_group": "C2/c", "share_of_atoms": 0.75, "formation_energy_eV_per_atom": -1.208, "structure_is_by_analogy": true}, {"formula": "AuS", "space_group": "C2/m", "share_of_atoms": 0.167, "formation_energy_eV_per_atom": -0.089, "structure_is_from": "our own calculations"}, {"formula": "Au", "share_of_atoms": 0.083}], "energy_above_that_mixture_meV_per_atom": -5}, "notes_on_the_results": {"notes": ["DFT reaches this structure both by itself and after a learned potential has taken the relaxation's first steps. No distortion of lower symmetry was looked for, except any that an order of spins or orbitals brings, so the crystal may be unstable against one.", "Through its 4 S, Si shares an edge with 1 Si. That count leaves out Cs and Au.", "No moments survive from a start with parallel spins.", "The band gap is indirect, from Γ to the zone-boundary point k = (0, 0, 0.5). The least direct gap lies at a point near k = (0.11, 0, −0.38). Here k is in the reciprocal axes of the conventional cell."]}, "run_times": {"relaxation_and_ground_state": ["The learned potential PET-MAD, first guess at the structure, which DFT may not use (12 atoms): 14 s on 4 vCPUs (Intel Xeon).", "r²SCAN+rVV10 single point, 3 runs (12 atoms): from 9 s (3×3×3 k-mesh) to 16 s (120 k-points) on 4 vCPUs, summing to 37 s.", "r²SCAN+rVV10 single point (12 atoms, 3×3×3 k-mesh, spin-polarised): 4 s on 16 vCPUs (AMD EPYC).", "r²SCAN+rVV10 relaxation, 3 runs (12 atoms): from 12 s (3×3×3 k-mesh, 2 steps) to 37 s (18 k-points, 7 steps) on 4 vCPUs (Intel Xeon), summing to 70 s.", "r²SCAN+rVV10 single point with band energies, 2 runs (12 atoms, 30 k-points): 5 s (bands at 23 k-points) and 11 s (bands at 76 k-points) on 16 vCPUs.", "r²SCAN+rVV10 single point with band energies (12 atoms, 30 k-points, bands at 11 k-points): 10 s on 4 vCPUs (Intel Xeon 6975P-C).", "r²SCAN+rVV10+SOC single point with band energies (12 atoms, 3×3×3 k-mesh, bands at 11 k-points): 6 s on 16 vCPUs (AMD EPYC).", "Together these used 16 vCPU-minutes."]}}